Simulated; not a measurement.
{"formula": "Bi12SnO20", "space_group": "I23", "property": "point defect", "of": {"defect": "Cl on O's site", "site": ["O", "8c", 0.1888, 0.1888, 0.1888]}, "method": {"name": "r²SCAN supercell at one k-point, searched from several starting structures in PBEsol, relaxed in VASP, given its energies by single points in our DFT code, corrected for its size, and set against HSE06's band edges", "program": "VASP 6.6.1 for the supercells' structures, with our DFT code for their energies, our DFT code for the band edges and the permittivity, and pydefect 0.10.1 for the correction", "known_error": "Twenty donors' levels were 0.15 eV from measured ones on average, but the seven deeper than 0.1 eV were 0.4 off and the worst 1.4; formation energies were 0.5 eV off for Schottky and Frenkel pairs, nearly all in halides, and a like calculation of neutral oxygen vacancies was 0.8 eV off. All those tests but the oxygen vacancies' had VASP's energies for the supercells, and not our DFT code's. The cells weren't relaxed again in our DFT code, which would usually change the energies only slightly."}, "notes": ["Only the nearest neighbours are listed, so longer bonds may be left out. In such a compound of Bi, HSE06's gap may be too wide as well as too narrow, and the levels' depths err with it. The edges' error also passes into the formation energies of charged states, and of those with a shallow or localised carrier.", "The remaining notes are on the crystal's structure and ground state.", "With spin–orbit coupling a gap in r²SCAN is usually too narrow, so it needn't be nearer the real one than the gap without."], "caution": "Some of these results are doubtful; see the notes after them.", "structure": {"cell": {"a": 10.26}, "sites": [["Bi", "24f", 0.0153, 0.1767, 0.3198], ["Sn", "2a", 0, 0, 0], ["O", "8c", 0.1888, 0.1888, 0.1888], ["O", "8c", 0.3894, 0.3894, 0.3894], ["O", "24f", 0.0119, 0.3661, 0.7455]], "relaxed_in": "r²SCAN", "starting_structure": "a calculated one from the Materials Cloud three-dimensional crystals database, as copied in the data set Massive Atomic Diversity"}, "values": {"host_band_gap_eV": 3.52, "stable_charges": [1, -1], "transition_levels": [{"charges": "+1/-1", "above_valence_band_eV": 3.11, "below_conduction_band_eV": 0.4}], "formation_energy_with_fermi_level_at_valence_band_top_eV": {"+1": -0.79, "-1": 5.43}, "formation_energy_with_fermi_level_in_mid_gap_eV": 0.97, "growth_for_these_energies": {"favours_the_defect": "most", "chemical_potentials_from_elements_at_0_K_eV": {"Cl": -2.27, "O": -2.14}, "in_equilibrium_with": ["the phases into which the crystal would decompose, in its place", "elemental Bi", "solid Bi₂Sn₂O₇ from OQMD", "solid Bi₂₄O₃₁Cl₁₀ from the Materials Project"]}}, "ground_state": {"method": "r²SCAN", "program": "our DFT code", "energy_above_hull_meV_per_atom": 16, "magnetic_order": "none"}, "notes_on_the_results": {"notes": ["Charges from +1 to −1 were calculated, in a supercell of 66 atoms whose images lie 10.3 Å apart. There, at one mean-value k-point, away from Γ, VASP relaxed ten defect structures with PBEsol, and then, with r²SCAN, the best at each charge that the defect held. A relaxation stops, often at its first step in the second functional, once it is predicted to gain under 4 meV more in the first or 8 meV in the second, and that gain is counted. One that runs out of steps may have up to 50 meV left. The size correction (after Kumagai and Oba) uses a static permittivity of 39. Of three sites it is on the one that is lowest at a charge of +1, by 0.11 and 0.43 eV in PBEsol. Its other charges were started only there, and on another site its levels may differ.", "Aligned by the mean electrostatic potential, HSE06's valence-band top lies 0.50 eV below r²SCAN's, and its conduction-band bottom 0.20 eV above r²SCAN's, whose gap is 2.82 eV with the supercell's settings. These values leave out spin–orbit coupling, which narrows the ground state's gap by 0.28 eV. Unless it is said below, a deep level stays put while those edges move, so its depth changes by that edge's shift.", "The formation energies and levels are from single points in our DFT code with r²SCAN, at the same k-point, on the structures that VASP relaxed: the perfect cell's and the defect's at charges of +1, 0 and −1, and also as the trapped electron distorts it. The elements' energies are our DFT code's too, as the chemical potentials are. The structures, the spins and the orbitals that decide which states count are VASP's. So are r²SCAN's own gap and band edges above.", "The level (+1/−1) takes more than one electron at once (negative U), and there the charge 0 lies 0.39 eV higher with its electron self-trapped (and its self-interaction taken out).", "At a charge of +1, it has 6 Bi at 2.79 to 3.29 Å and 7 O at 2.97 to 3.19 Å, where O had 3 Bi at 2.23 Å and 6 O at 2.83 to 3.17 Å, and lies 0.3 Å off the site. At a charge of −1, it has 6 Bi at 2.87 to 3.12 Å and 7 O at 3.00 to 3.09 Å, where O had 3 Bi at 2.23 Å and 6 O at 2.83 to 3.17 Å, and lies 0.4 Å off the site.", "These energies put the crystal 16 meV per atom above its competing phases of other formulas, which is within the functional's error, so it is taken as level with them, which narrows the chemical potentials' range or fixes them.", "At a charge of −1 the extra electrons spread widely from each of the search's usual starting structures that settled in PBEsol, whose conduction band lies too low. So three distorted starting structures were relaxed again at a k-point where that band lies 0.10 eV higher. The lowest structure that kept those electrons localised was relaxed in r²SCAN at the usual k-point, and kept them there too.", "These further numbers aren't settled. The distortion that traps the electron costs 1.05 eV, so that its light would peak at 2.45 eV.", "With the Fermi level at the valence-band top, the formation energy is 2.71 eV at a charge of 0. By these runs that charge is never stable.", "Cl₂ and O₂ are taken as no richer than at 1000 K and 1 bar, and all else is at 0 K. With the Fermi level less than 0.79 eV above the valence-band top its energy is below zero, so it would form until it had pushed the Fermi level back.", "The remaining notes are on the crystal's structure and ground state.", "The ground state's band edges weren't searched for again with spin–orbit coupling, so its gap with that may be too wide.", "Without spin–orbit coupling, a wide gap in r²SCAN of an oxide of Bi is typically within about 10% of the measured edge of absorption."]}, "run_times": {"this_property": ["Our DFT code, r²SCAN single point (33 atoms, 5×5×5 k-mesh): 16 s on 16 vCPUs (AMD EPYC).", "Our DFT code, r²SCAN single point, 5 runs (66 atoms, 1 k-point): from 17 s (charged cell) to 2.6 min (spin-polarised) on 4 vCPUs (Intel Xeon), summing to 4.8 min.", "Our DFT code, HSE06 single point with band energies (33 atoms, 3×3×3 k-mesh, bands at 1 k-point): 96 s on 16 vCPUs (AMD EPYC).", "Our DFT code, r²SCAN single point with band energies, 2 runs (33 atoms, 32 k-points): 24 s (bands at 4 k-points) and 75 s (bands at 12 k-points) on 4 vCPUs.", "Our DFT code, r²SCAN DFPT Γ-point phonons, permittivity and Born charges with their ground state (33 atoms, 3×3×3 k-mesh, further k-points of its own for the field's response): 2.4 min on 16 vCPUs (AMD EPYC).", "pydefect, finite-size charge corrections, 14 runs: 2 to 3 s each on 4 vCPUs, summing to 39 s.", "Its runs, timed or not, include those on the perfect crystal, and any on an element, but not those behind its hull of competing phases."]}}